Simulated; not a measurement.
{"formula": "Sc3Pd12Zn", "space_group": "P4/mmm", "property": "relaxed structure and formation energy", "method": {"name": "r²SCAN", "program": "dft", "known_error": "On alloys and other crystals with few anions or none in our tests, it missed measured formation enthalpies by 0.05 eV per atom and volumes by 1.5% on average. Its competing phases and elements may have used any of our builds. Put on one zero, their energies agreed within 0.13 meV per atom in nine of ten, but about one magnetic run in fifty ended in another state."}, "notes": ["A learned potential took the relaxation's first steps, and DFT finished it. No distortion of lower symmetry was looked for, except any that an order of spins or orbitals brings, so the crystal may be unstable against one.", "The hull is built from a list of measured and predicted phases of these elements, in the same method. Most of those were relaxed by a learned potential and then loosely by DFT, which in a few left the potential's cell as it was.", "In our tests the cohesive energies of 22 transition metals missed by 0.4 eV per atom on average, and a compound carries its elements' errors in proportion.", "The states at the Fermi level are averaged over about 0.1 eV.", "A label such as Sc1 counts that element's sites, in the structure's order.", "The formation energy is relative to hcp Sc (ferromagnetic in r²SCAN, unlike the real metal; the moments lower that metal by about 40 meV per Sc atom), fcc Pd (ferromagnetic in r²SCAN, unlike the real metal; the moments lower that metal by about 10 meV per Pd atom) and hcp Zn.", "Our list of phases has no other structure of this formula, so none was compared."], "structure": {"cell": {"a": 3.957, "c": 15.745}, "sites": [["Sc", "1a", 0, 0, 0], ["Sc", "2g", 0, 0, 0.2548], ["Pd", "1c", 0.5, 0.5, 0], ["Pd", "1d", 0.5, 0.5, 0.5], ["Pd", "2h", 0.5, 0.5, 0.2525], ["Pd", "4i", 0, 0.5, 0.1265], ["Pd", "4i", 0, 0.5, 0.3796], ["Zn", "1b", 0, 0, 0.5]], "relaxed_in": "r²SCAN", "before_relaxation": {"source": "a calculated one from the Alexandria database", "space_group": "P4/mmm", "cell": {"a": 3.99, "c": 15.902}, "sites": [["Sc", "1a", 0, 0, 0], ["Sc", "2g", 0, 0, 0.2549], ["Pd", "1c", 0.5, 0.5, 0], ["Pd", "1d", 0.5, 0.5, 0.5], ["Pd", "2h", 0.5, 0.5, 0.2525], ["Pd", "4i", 0, 0.5, 0.1265], ["Pd", "4i", 0, 0.5, 0.3792], ["Zn", "1b", 0, 0, 0.5]]}}, "values": {"formation_energy_eV_per_atom": -0.729, "energy_above_hull_meV_per_atom": 17, "cohesive_energy_eV_per_atom": 4.65, "band_gap_eV": 0.0, "states_at_fermi_level_per_eV_per_atom": 0.71, "unenhanced_sommerfeld_coefficient_mJ_per_K2_per_mol_of_atoms": 1.68, "density_g_per_cm3": 9.95, "volume_Å3_per_atom": 15.41, "magnetic_order": "none", "dimensions_of_bonding": 3, "is_polar": false, "nearest_neighbours_Å": {"Pd–Pd": 2.74, "Pd–Zn": 2.74, "Sc–Pd": 2.79}, "neighbours": {"Sc1 and Sc2": "12 Pd at 2.79 to 2.83 Å [cuboctahedron]", "Pd1, Pd3 and Pd4": "4 Sc at 2.80 to 2.83 Å and 8 Pd at 2.80 to 2.81 Å [cuboctahedron]", "Pd2": "8 Pd at 2.74 Å and 4 Zn at 2.80 Å [cuboctahedron]", "Pd5": "8 Pd (2 at 2.74, 4 at 2.80 and 2 at 2.81 Å), 2 Zn at 2.74 Å and 2 Sc at 2.79 Å [cuboctahedron]", "Zn": "12 Pd (8 at 2.74 and 4 at 2.80 Å) [cuboctahedron]"}, "shortest_distances_of_other_pairs_Å": {"Sc–Zn": 3.86, "Sc–Sc": 3.96, "Zn–Zn": 3.96}, "lowest_mixture_of_other_formulas": [{"formula": "ScPd3", "space_group": "Pm-3m", "share_of_atoms": 0.625, "formation_energy_eV_per_atom": -0.867, "structure_is_from": "the Materials Project"}, {"formula": "ScPd5", "space_group": "Cmmm", "share_of_atoms": 0.188, "formation_energy_eV_per_atom": -0.607, "structure_is_from": "OQMD"}, {"formula": "Pd2Zn", "space_group": "Pnma", "share_of_atoms": 0.188, "formation_energy_eV_per_atom": -0.48, "structure_is_from": "the Materials Project"}], "energy_above_that_mixture_meV_per_atom": 17}, "notes_on_the_results": {"notes": ["No lower state came from starting with parallel or opposed spins."]}, "run_times": {"relaxation_and_ground_state": ["The learned potential PET-MAD, first guess at the structure, which DFT may not use (16 atoms): 14 s on 4 vCPUs (Intel Xeon).", "r²SCAN single point, 3 runs (16 atoms): from 21 s (196 k-points, light settings) to 28 s (32 k-points, spin-polarised) on 4 vCPUs (Intel Xeon), summing to 76 s.", "r²SCAN single point, 9 runs: from 7 s (16 atoms, 243 k-points, spin-polarised, light settings) to 38 s (32 atoms, 98 k-points, spin-polarised, light settings) on 16 vCPUs, summing to 3.4 min.", "r²SCAN relaxation (16 atoms, 196 k-points, 4 steps): 13 s on 16 vCPUs (Intel Xeon).", "r²SCAN single point with band energies (16 atoms, 196 k-points, bands at 111 k-points): 11 s on 16 vCPUs (AMD EPYC).", "Together these used 66 vCPU-minutes."]}}